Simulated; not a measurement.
{"formula": "AlO(OH)", "space_group": "Pnma", "property": "electric field gradients and quadrupole couplings", "method": {"name": "r²SCAN", "program": "dft", "known_error": "In our tests on 74 crystals, 83 quadrupole couplings of various elements lay typically 10% from the measured ones, and within 25% four times in five, though small ones can be far off."}, "notes": ["The gradients are for atoms at rest. Vzz is the tensor's principal value of largest size. A coupling is the size of eQVzz/h, for the isotope's tabulated quadrupole moment Q (Stone, IAEA, INDC(NDS)-0833, 2021). A site's number counts its element's sites in the structure's order.", "Our tests had no ²H. Where water or a CH₃, NH₃ or NH₄ group turns, a measured coupling is an average, and can be far smaller.", "The remaining notes are on the crystal's structure and ground state.", "The gap in r²SCAN is typically 20 to 30% too narrow, by our tests."], "structure": {"cell": {"a": 9.417, "b": 2.843, "c": 4.398}, "sites": [["Al", "4c", 0.1443, 0.25, 0.0466], ["O", "4c", 0.3014, 0.25, 0.7901], ["O", "4c", 0.4462, 0.25, 0.3035], ["H", "4c", 0.4114, 0.25, 0.0899]], "relaxed_in": "r²SCAN", "starting_structure": "a measured one from the Crystallography Open Database"}, "values": {"sites": {"Al": {"Vzz_1e21_V_per_m2": 0.82, "asymmetry": 0.63, "Vzz_axis": "at 65° to its shortest bond (to O)", "isotope": "27Al", "quadrupole_coupling_size_MHz": 2.92, "highest_NQR_line_MHz": 0.82}, "O1": {"Vzz_1e21_V_per_m2": -3.09, "asymmetry": 0.39, "isotope": "17O", "quadrupole_coupling_size_MHz": 1.91, "highest_NQR_line_MHz": 0.557}, "O2": {"Vzz_1e21_V_per_m2": 8.71, "asymmetry": 0.1, "isotope": "17O", "quadrupole_coupling_size_MHz": 5.39, "highest_NQR_line_MHz": 1.61}, "H": {"Vzz_1e21_V_per_m2": 2.81, "asymmetry": 0.02, "isotope": "2H", "quadrupole_coupling_size_MHz": 0.194, "highest_NQR_line_MHz": 0.146}}}, "ground_state": {"method": "r²SCAN", "program": "dft", "energy_above_hull_meV_per_atom": 0, "magnetic_order": "none"}, "notes_on_the_results": {"notes": ["By Löwdin's projections, Al's p orbital along the axis of Vzz holds 0.41 electrons, and the two across it 0.41 each on average. These counts move charge from anions to cations, so they compare only between sites with like neighbours, and to about 0.03 electron. In our tests an imbalance of under 0.2 electron followed the gradient poorly."]}, "run_times": {"this_property": ["r²SCAN single point with electric field gradients (16 atoms, 324 k-points): 7 s on 4 vCPUs (AMD EPYC).", "r²SCAN single point (16 atoms, 324 k-points): 11 s on 4 vCPUs (AMD EPYC).", "Together these used 72 vCPU-seconds."]}}